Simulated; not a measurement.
{"formula": "CsBaPO4", "space_group": "P2_1/m", "property": "band gap", "method": {"name": "HSE06, without phonons or spin–orbit coupling, but for the values that name the coupling", "program": "dft"}, "notes": ["HSE06's band edges were sought on its k-mesh, at points where the ground state's bands lie at or near their edges, and where its own levels pointed to a narrower gap. So a place that symmetry doesn't fix is usually taken from those bands, and is only rough.", "Coordinates of k are in the reciprocal axes of the conventional cell."], "caution": "The crystal's structure or ground state is in some doubt; see the notes after the results.", "values": {"band_gap_eV": 6.21, "gap_type": "indirect", "valence_top_at": "near k = (0, 0.33, 0)", "conduction_bottom_at": "Γ", "least_direct_gap_eV": 6.28, "least_direct_gap_at": "Γ", "band_gap_with_spin_orbit_eV": 6.21}, "structure": {"cell": {"a": 6.177, "b": 5.785, "c": 8.19, "beta": 103.03}, "sites": [["Cs", "2e", 0.2271, 0.25, 0.4548], ["Ba", "2e", 0.2621, 0.25, 0.9562], ["P", "2e", 0.7168, 0.25, 0.8152], ["O", "2e", 0.8431, 0.25, 0.0029], ["O", "2e", 0.8861, 0.25, 0.7028], ["O", "4f", 0.4349, 0.5339, 0.2152]], "relaxed_in": "r²SCAN", "starting_structure": "a calculated one from the Alexandria database"}, "ground_state": {"method": "r²SCAN", "program": "dft", "energy_above_hull_meV_per_atom": 27, "band_gap_eV": 5.25, "magnetic_order": "none"}, "notes_on_the_results": {"notes": ["Spin–orbit coupling doesn't change the gap in r²SCAN on this structure, and so is taken not to change HSE06's.", "The remaining notes are on the crystal's structure and ground state.", "The crystal lies 27 meV per atom above another structure of this formula, one built by analogy with a form of KBaPO₄, in space group Pnma."], "on_the_method": {"known_error": "In our tests on 19 crystals other than halides to which it gave over 6 eV, HSE06 missed the measured gap, mostly an edge of absorption, by 0.65 eV on average, and was usually too narrow."}}, "run_times": {"this_property": ["HSE06 single point with band energies (14 atoms, 18 k-points, bands at 9 k-points): 19 s on 16 vCPUs (AMD EPYC).", "r²SCAN+SOC single point with band energies (14 atoms, 36 k-points, with a search for the band edges over many further k-points): 11 s on 16 vCPUs (AMD EPYC).", "Together these used 8.0 vCPU-minutes.", "Of these, the runs added for a study of the band edges with spin–orbit coupling (methods run: r²SCAN+SOC) used 2.9 vCPU-minutes.", "A calculation may also rest on runs that weren't added for it."]}}